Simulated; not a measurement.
{"formula": "Ir2Te2BrCl", "space_group": "Pmm2", "property": "band gap", "method": {"name": "HSE06, without phonons or spin–orbit coupling, but for the values that name the coupling", "program": "dft", "known_error": "We have no test on such crystals, and in our tests on nine compounds of Pd, Pt or Ir without moments, none an oxide, fluoride or chloride, HSE06 missed the measured gap by 0.3 eV on average, either way."}, "notes": ["In our tests on eight semiconductors of Ru or Ir, HSE06's gaps were 0.3 eV wider than measured on average, and r²SCAN's were the nearer in six.", "The change that spin–orbit coupling makes to the gap is from HSE06 made self-consistent with it.", "Coordinates of k are in the reciprocal axes of the conventional cell."], "caution": "Some of these results are doubtful; see the notes after them.", "structure": {"cell": {"a": 3.806, "b": 5.224, "c": 7.376}, "sites": [["Ir", "1a", 0, 0, 0], ["Ir", "1d", 0.5, 0.5, 0.3098], ["Te", "1b", 0, 0.5, 0.0734], ["Te", "1c", 0.5, 0, 0.2351], ["Br", "1b", 0, 0.5, 0.5468], ["Cl", "1c", 0.5, 0, 0.7808]], "relaxed_in": "r²SCAN+rVV10", "starting_structure": "a calculated one, made by putting other elements into a structure from the Materials Project or the Crystallography Open Database and relaxing it with the learned potential PET-OMat"}, "values": {"band_gap_eV": 0.24, "gap_type": "indirect", "valence_top_at": "Γ", "conduction_bottom_at": "zone-boundary point k = (0, 0, 0.5)", "least_direct_gap_eV": 0.28, "least_direct_gap_at": "zone-boundary point k = (0, 0, 0.5)", "band_gap_with_spin_orbit_eV": 0.36, "least_direct_gap_with_spin_orbit_eV": 0.42}, "ground_state": {"method": "r²SCAN+rVV10", "program": "dft", "energy_above_hull_meV_per_atom": 77, "band_gap_eV": 0.0, "band_gap_with_spin_orbit_eV": 0.0, "magnetic_order": "none"}, "notes_on_the_results": {"notes": ["In so narrow a gap the coupling may have inverted the bands, which this calculation doesn't check.", "The remaining notes are on the crystal's structure and ground state.", "The crystal's relaxation moved far from the starting structure.", "The ground state's bands, in r²SCAN+rVV10, touch or overlap only slightly, and that functional can close a real gap."]}, "run_times": {"this_property": ["HSE06 single point with band energies, 2 runs (6 atoms, 108 k-points): 44 s (bands at 4 k-points) and 56 s (bands at 7 k-points) on 16 vCPUs (Intel Xeon).", "HSE06 single point (6 atoms, 108 k-points): 28 s on 16 vCPUs (AMD EPYC).", "HSE06+SOC single point with band energies, 4 runs (6 atoms, 108 k-points): from 3.4 min (bands at 3 k-points) to 4.1 min (bands at 8 k-points) on 16 vCPUs (Intel Xeon), summing to 15 min.", "Together these used 4.6 vCPU-hours."]}}